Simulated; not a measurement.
{"formula": "MoMn4Al", "space_group": "F-43m", "property": "magnetic ground state among collinear orders", "method": {"name": "r²SCAN", "program": "dft", "known_error": "On metals of V to Ni other than oxides and halides in our tests, it told rightly whether a magnet has a net moment or is an antiferromagnet in 82 of 96, made strong magnets' net moments 14% too large on average, and gave moments to 13 of 22 that have no magnetic order. Its competing phases and elements may have used any of our builds. Put on one zero, their energies agreed within 0.13 meV per atom in nine of ten, but about one magnetic run in fifty ended in another state."}, "notes": ["The moments are spins alone, and a site's is that within a sphere whose radius is about 0.4 of its atom's shortest bond.", "Plain r²SCAN's moments in the antiferromagnetic metals that we tested were about right where the measured ones are large, but 1 to 2 μB too high where those are about 2 μB or less. Plain r²SCAN also gives moments, small or large, to many metals that have no magnetic order."], "caution": "Some of these results are doubtful; see the notes after them.", "values": {"magnetic_order": "antiferromagnetic", "kind_of_order_is_decided_in_this_method": true, "net_moment_μB_per_formula_unit": 0.0, "site_moments_μB": {"Mn": [2.63, -2.63]}, "list_of_orders": [{"order": "the ground state's order (spins opposed in 2/3 of the Mn–Mn pairs at 2.41 Å, 2/3 at 2.43 Å and 1/3 at 4.19 Å)", "energy_meV_per_magnetic_atom": -106}, {"order": "spins opposed in 2/3 of the Mn–Mn pairs at 2.41 Å, none at 2.43 Å and 2/3 at 4.19 Å", "energy_meV_per_magnetic_atom": -96}, {"order": "spins opposed in 2/3 of the Mn–Mn pairs at 2.41 Å, 2/3 at 2.43 Å and 2/3 at 4.19 Å", "energy_meV_per_magnetic_atom": -82}, {"order": "Mn opposed to Mo (spins opposed in none of the Mn–Mn pairs at 2.41 Å, none at 2.43 Å, all of the Mn–Mo pairs at 2.84 Å and none of the Mn–Mn pairs at 4.19 Å) (1.1 μB on Mo and 1.7 μB on Mn)", "energy_meV_per_magnetic_atom": 0}]}, "structure": {"cell": {"a": 6.842}, "sites": [["Mo", "4a", 0, 0, 0], ["Mn", "16e", 0.6243, 0.6243, 0.6243], ["Al", "4c", 0.25, 0.25, 0.25]], "relaxed_in": "r²SCAN", "starting_structure": "a calculated one from the Alexandria database"}, "ground_state": {"method": "r²SCAN", "program": "dft", "energy_above_hull_meV_per_atom": 185}, "notes_on_the_results": {"notes": ["By their coarse meshes of k-points, the list's energies can be several meV off.", "Spins are opposed in 2/3 of the Mn–Mn pairs at 2.41 Å and in 2/3 at 2.43 Å.", "This is the lowest state found from 24 collinear starts. The list's distances and energies, per Mn, are from rougher runs with fewer k-points, on one structure close to the final one. With the two compared states relaxed and with the full k-points, this state lies 68 meV per Mn below the state that parallel spins led to. Some spins of a parallel start turned over by themselves, so there is no relaxed parallel state to compare with. The list leaves out further states, from +1.6 up.", "In its magnetic order, a distortion strains the crystal by up to 1.6% and shifts atoms by up to 0.05 Å, which is averaged out in the structure that is given."]}}